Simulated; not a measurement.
{"formula": "LaYCo", "space_group": "P2_1/m", "property": "electric field gradients and quadrupole couplings", "method": {"name": "r²SCAN", "program": "dft", "known_error": "In our tests on 74 crystals, 83 quadrupole couplings of various elements lay typically 10% from the measured ones, and within 25% four times in five, though small ones can be far off."}, "notes": ["The gradients are for atoms at rest. Vzz is the tensor's principal value of largest size. A coupling is the size of eQVzz/h, for the isotope's tabulated quadrupole moment Q (Stone, IAEA, INDC(NDS)-0833, 2021).", "The remaining notes are on the crystal's structure and ground state.", "r²SCAN puts the magnetic metals Cr, Fe and Co too low in energy beside many of their compounds, so one that has been made can seem unstable, most of all where that element is among its competing phases."], "caution": "Some of these results are doubtful; see the notes after them.", "values": {"sites": {"La": {"Vzz_1e21_V_per_m2": -7.54, "asymmetry": 0.03, "isotope": "139La", "quadrupole_coupling_size_MHz": 37.5, "highest_NQR_line_MHz": 8.04}, "Y": {"Vzz_1e21_V_per_m2": 3.18, "asymmetry": 0.61}, "Co": {"Vzz_1e21_V_per_m2": -6.5, "asymmetry": 0.42, "Vzz_axis": "along a", "isotope": "59Co", "quadrupole_coupling_size_MHz": 66.0, "highest_NQR_line_MHz": 13.9}}}, "structure": {"cell": {"a": 5.935, "b": 4.065, "c": 7.032, "beta": 110.22}, "sites": [["La", "2e", 0.0142, 0.25, 0.2917], ["Y", "2e", 0.5581, 0.25, 0.816], ["Co", "2e", 0.1408, 0.25, 0.9489]], "relaxed_in": "r²SCAN", "starting_structure": "a calculated one from the Alexandria database"}, "ground_state": {"method": "r²SCAN", "program": "dft", "energy_above_hull_meV_per_atom": 90, "magnetic_order": "none"}, "notes_on_the_results": {"notes": ["By Löwdin's projections, Co's d orbitals hold 7.98 electrons, and dxy + dx²−y² − (dxz + dyz)/2 − dz² is 0.00, with z along the axis of Vzz. These counts move charge from anions to cations, so they compare only between sites with like neighbours, and to about 0.03 electron. A positive imbalance makes Vzz more positive, but uneven p orbitals, which aren't counted, often outweigh it.", "At La and Y, a coarser mesh of k-points may change the gradient by up to a quarter, or by 0.04 × 10²¹ V/m² where it is small.", "The remaining notes are on the crystal's structure and ground state.", "Another structure of this formula, one from Alexandria in space group Immm, lies 18 meV per atom below the crystal."]}, "run_times": {"this_property": ["r²SCAN single point with electric field gradients, 2 runs (6 atoms): 26 s (1,170 k-points) and 58 s (2,400 k-points) on 16 vCPUs (Intel Xeon).", "r²SCAN single point (6 atoms, 528 k-points): 56 s on 4 vCPUs (Intel Xeon).", "Together these used 26 vCPU-minutes."]}}